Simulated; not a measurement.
{"formula": "KMgCl3", "space_group": "Pnma", "property": "band gap under pressure", "method": {"name": "r²SCAN, from cells of slightly less and more volume with the shape and atoms relaxed, at 0 K", "program": "dft", "known_error": "In our tests of r²SCAN on nine mostly stiff crystals without moments, the gap's dE/d ln V was on average 1.0 eV from the measured one and its dE/dP 7 meV per GPa, though a soft crystal's error per GPa can be many times that."}, "notes": ["The remaining notes are on the crystal's structure and ground state.", "The gap of a halide in r²SCAN is typically 25 to 35% too narrow, by our tests."], "values": {"gap_slope_with_pressure_meV_per_GPa": 186, "gap_slope_with_log_volume_eV": -6.54, "least_direct_gap_slope_with_log_volume_eV": -6.55, "hydrostatic_bulk_modulus_GPa": 35.2}, "structure": {"cell": {"a": 7.016, "b": 9.9, "c": 6.936}, "sites": [["K", "4c", 0.0436, 0.25, 0.4894], ["Mg", "4a", 0, 0, 0], ["Cl", "4c", 0.4944, 0.25, 0.5588], ["Cl", "8d", 0.2114, 0.5299, 0.7109]], "relaxed_in": "r²SCAN", "starting_structure": "a calculated one from the Materials Project"}, "ground_state": {"method": "r²SCAN", "program": "dft", "energy_above_hull_meV_per_atom": 9, "band_gap_eV": 5.59, "magnetic_order": "none"}, "notes_on_the_results": {"notes": ["With 2% less and more volume (steps of 0.02 in ln V), and the shape and atoms relaxed, the pressure changes by +0.74 and −0.67 GPa, which is a bulk modulus of 35.2 GPa. Each 1% of volume changes a by 0.32%, b by 0.31% and c by 0.37%.", "The r²SCAN gap changes by +132 meV when squeezed and by −130 meV when stretched, so dE/d ln V is −6.54 eV and dE/dP is 186.0 meV per GPa.", "The gap stays direct, so the least direct gap has nearly the same slope.", "The remaining notes are on the crystal's structure and ground state.", "The crystal lies 9 meV per atom above another structure of this formula, one from Alexandria in space group Pnma too but with its atoms arranged differently."]}, "run_times": {"this_property": ["r²SCAN relaxation in a fixed cell, 6 runs (20 atoms, 90 k-points): from 11 s (1 step) to 19 s (3 steps) on 16 vCPUs (AMD EPYC), summing to 88 s.", "r²SCAN single point with band energies, 3 runs (20 atoms, 24 k-points, bands at 33 k-points): 8 to 10 s each on 16 vCPUs (AMD EPYC), summing to 27 s.", "Together these used 31 vCPU-minutes."]}}